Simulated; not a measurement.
{"formula": "Nb3W2Mo3", "space_group": "Immm", "property": "plasma frequency and Fermi velocity", "method": {"name": "r²SCAN", "program": "The DFT code and BoltzTraP2 26.3.1", "known_error": "In our tests on 28 metals, its plasma frequencies missed the measured ones by 13% in the median and were mostly too high, most of all in the magnets Fe and FeSn, at 1.7 and 2.6 times the measured."}, "notes": ["BoltzTraP2 interpolated the bands from 4911 irreducible k-points. The sums over the Fermi surface are at 300 K, without spin–orbit coupling. The plasma frequency is Drude's, unscreened. All electrons are taken to have one mean free path λ, which isn't calculated. Correlations that make electrons heavier are left out."], "values": {"plasma_frequency_eV": 7.34, "rms_fermi_velocity_1e5_m_per_s": 8.41, "resistivity_times_mean_free_path_1e-16_ohm_m2": 8.09, "lowest_plasma_frequency_eV": 6.77, "highest_plasma_frequency_eV": 7.66, "resistivity_times_mean_free_path_along_best_axis_1e-16_ohm_m2": 7.53, "resistivity_times_mean_free_path_along_worst_axis_1e-16_ohm_m2": 9.24}, "structure": {"cell": {"a": 4.522, "b": 4.539, "c": 12.823}, "sites": [["Nb", "2a", 0, 0, 0], ["Nb", "4j", 0.5, 0, 0.3748], ["W", "4i", 0, 0, 0.2493], ["Mo", "2c", 0.5, 0.5, 0], ["Mo", "4j", 0.5, 0, 0.1269]], "relaxed_in": "r²SCAN", "starting_structure": "a calculated one from the Alexandria database"}, "ground_state": {"method": "r²SCAN", "program": "dft", "energy_above_hull_meV_per_atom": 51, "magnetic_order": "none"}, "notes_on_the_results": {"notes": ["The plasma frequency is 7.66 eV along b, 7.55 along a and 6.77 along c, with a root mean square of 7.34. On their own k-mesh, these sums have 0.48 states per eV and atom at the Fermi level.", "The resistivity times λ is 7.53 × 10⁻¹⁶ Ω m² along b, 7.70 along a and 9.24 along c, with a harmonic mean of 8.09.", "The remaining notes are on the crystal's structure and ground state.", "The crystal lies 51 meV per atom above another structure of this formula, one built by analogy with a form of V₃W₂Mo₃, in space group Immm too but with its atoms arranged differently."]}, "run_times": {"this_property": ["r²SCAN single point with band energies (8 atoms, 432 k-points, bands at 110 k-points): 23 s on 4 vCPUs (Intel Xeon).", "r²SCAN single point with band energies, 12 runs (8 atoms, 432 k-points): from 9 s (bands at 258 k-points) to 21 s (bands at 1,227 k-points) on 16 vCPUs (AMD EPYC), summing to 3.1 min.", "BoltzTraP2, band interpolation and Boltzmann transport, 4 runs (8 atoms): from 17 s (10 bands, 258 irreducible k-points) to 34 s (10 bands, 1,752 irreducible k-points) on 4 vCPUs (AMD EPYC), summing to 97 s.", "BoltzTraP2, band interpolation and Boltzmann transport (8 atoms, 10 bands, 4,911 irreducible k-points): 1.7 min on 32 vCPUs (AMD EPYC).", "Together these used 1.8 vCPU-hours."]}}